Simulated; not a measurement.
{"reaction": "CoMe(CO)4 → CoMe(CO)3 + CO", "what": "Loss of CO from tetracarbonyl(methyl)cobalt as a neutral molecule, in the gas", "ligands": {"Me": "methyl", "CO": "carbonyl"}, "about": "Each species is calculated as one uncharged molecule in vacuum, in its lowest form found, whatever its form in a real solid, liquid or vapour. Molecules are chosen to fill series, and some have never been made.", "series": ["Loss of CO from Co(CO)4Z as a neutral molecule, in the gas"], "method": {"program": "The DFT code, in Gaussian basis sets, with all electrons and scalar relativity (X2C).", "structures": "Shapes, conformers and spins were searched with the learned potential OrbMol-v2. The lowest few of each spin were then relaxed in PBE0-D3(BJ), which also gave the harmonic vibrations. That used x2c-TZVPPall on C and H, and the energies' basis on other atoms.", "energies": "Single points on those structures, each with a search for lower electronic states, in x2c-TZVPPall (quadruple zeta from K on) with added diffuse functions, and with no counterpoise correction. Open shells are unrestricted, and so is a singlet where that lowers it. Each species has the spin that is lowest in ωB97M-V, which is the main method. ωB97M(2) is a double hybrid. Its second-order term can fail badly for a partly filled d shell, above all in the first row.", "CCSD(T)": "On restricted Hartree–Fock orbitals, in x2c-TZVPPall, plus MP2's change on going to x2c-QZVPPall with added diffuse functions. Hf to Hg instead have cc-pwCVTZ-PP and cc-pwCVQZ-PP, with core potentials. The valence is correlated, with any shells just under it, and the rest is frozen. It isn't extrapolated to a complete basis.", "thermal_terms": "An ideal gas at 1 bar, of rigid rotors with PBE0-D3(BJ)'s unscaled harmonic vibrations. The entropy of modes under about 100 cm⁻¹ is damped by Grimme's formula. Only one conformer counts, so entropies and free energies of floppy molecules are rough. All the methods share these terms, and the spin–orbit shift.", "charges_and_bond_orders": "Intrinsic charges and spin populations come from the DFT code's own form of intrinsic atomic orbitals, and bond orders are Wiberg–Mayer indices in similar orbitals.", "spin_orbit_coupling": "Only degenerate radicals' first-order lowering is counted, from their PBE0 orbitals, or for a free atom from the DFT code's built-in PBE atom."}, "check_against_measurements": "On 25 measured binding enthalpies of neutral ligands (mostly CO on transition metals, and amines and ethers on group 13), ωB97M-V is off by a mean of 13 kJ/mol (12%), and misses the marks that were set beforehand. Its changes between like molecules are 52% off, and 23 of the 27 clear ones have the right sign. The other methods' mean errors are PBE0-D3(BJ) 14% (a miss), r²SCAN-D4 17% (a miss), ωB97M(2) 27% (a miss), CCSD(T) 9.9% on 18. CCSD(T)'s leaves out 2 cases with a free Cu atom or opposed spins, withheld by a rule made after this check showed that such values can be far off.", "check_of_the_search": "Of 139 random reactions that were searched again, with 2.5 times the effort and other random starts, 0 of 263 species and 2 of 32 saddles came out over 4 kJ/mol lower. The largest fall in a barrier was 41 kJ/mol (13%). The reaction enthalpies moved by a mean of 0.1 kJ/mol (0.04%). That leaves out 1 whose repeat hadn't ended.", "doubts": ["Some of these results are doubtful; see the notes after them."], "products_less_reactants": {"enthalpy_at_298_K_kJ_per_mol": {"ωB97M-V": 106.3, "PBE0-D3(BJ)": 125.7, "r²SCAN-D4": 155.7, "ωB97M(2)": 174.7, "CCSD(T)": 129.1}, "agreement": "The 5 values agree on its sign. They span 68 kJ/mol, or 64% of ωB97M-V's.", "its_parts_kJ_per_mol": {"ωB97M-V electronic energy": 114.8, "spin–orbit shift": 0.0, "PBE0-D3(BJ) zero-point energy": -12.5, "heating to 298 K": 4.0}, "PBE0-D3(BJ)_entropy_at_298_K_J_per_mol_K": 169, "ωB97M-V_Gibbs_energy_at_1_bar_kJ_per_mol": {"298 K": 56, "500 K": 22, "700 K": -11}, "D3(BJ)_dispersion's_part_of_PBE0's_value_kJ_per_mol": 9.7}, "the_broken_bond_in_PBE0-D3(BJ)": {"ligand": "CO", "distances_Å": {"Co–C": 1.779}, "bond_order": 0.66, "relaxed_force_constant_N_per_m": 249, "ligand's_intrinsic_charge_e": -0.13, "ligand's_Bader_charge_e": -0.12, "electronic_energy_to_part_the_unrelaxed_fragments_kJ_per_mol": 180, "their_relaxation_afterwards_kJ_per_mol": {"the rest": -45, "the ligand": -1}}, "ceilings_on_the_rate": {"method": "A rough ceiling, as no path was searched: the equilibrium constant, times the rate at which the two products would rejoin if every collision of hard spheres 5 Å across did so, and at most kT/h. A barrier to rejoining, a change of spin or the need to line up makes the real rate lower, perhaps by powers of ten. It's the forward rate alone, in the high-pressure limit, so a small molecule at a reactor's pressure can be far slower, and a surface far faster. The rates aren't checked against measurements, and an error of 10 kJ/mol changes one 8-fold at 300 °C. The methods share their entropies, whose error can be tenfold too, and isn't in the spread.", "200 °C": {"log10_of_the_rate_per_s": {"ωB97M-V": 7.0, "PBE0-D3(BJ)": 4.8, "r²SCAN-D4": 1.5, "ωB97M(2)": -0.6, "CCSD(T)": 4.4}, "spread_across_methods_in_powers_of_ten": 7.6, "in_ωB97M-V": {"set_by": "the products' parting", "ΔH_kJ_per_mol": 106, "log10_of_the_prefactor_of_exp(−ΔH/RT)_per_s": 18.6}}, "300 °C": {"log10_of_the_rate_per_s": {"ωB97M-V": 8.9, "PBE0-D3(BJ)": 7.2, "r²SCAN-D4": 4.4, "ωB97M(2)": 2.7, "CCSD(T)": 6.9}, "spread_across_methods_in_powers_of_ten": 6.2, "in_ωB97M-V": {"set_by": "the products' parting", "ΔH_kJ_per_mol": 105, "log10_of_the_prefactor_of_exp(−ΔH/RT)_per_s": 18.5}}, "400 °C": {"log10_of_the_rate_per_s": {"ωB97M-V": 10.3, "PBE0-D3(BJ)": 8.8, "r²SCAN-D4": 6.5, "ωB97M(2)": 5.0, "CCSD(T)": 8.6}, "spread_across_methods_in_powers_of_ten": 5.3, "in_ωB97M-V": {"set_by": "the products' parting", "ΔH_kJ_per_mol": 104, "log10_of_the_prefactor_of_exp(−ΔH/RT)_per_s": 18.4}}}, "species": [{"species": "CoMe(CO)4", "name": "tetracarbonyl(methyl)cobalt", "formula": "C5H3CoO4", "spin": "singlet", "spins_tried": ["singlet", "triplet"], "starts_relaxed": {"by the learned potential": 21, "by DFT, until clearly higher": 2}, "in_PBE0-D3(BJ)": {"bonds_to_the_centre": [{"ligand": "Me", "count": 1, "distances_Å": {"Co–C": 2.048}, "bond_order": 0.56, "relaxed_force_constant_N_per_m": 166, "ligand's_intrinsic_charge_e": -0.2}, {"ligand": "CO", "count": 4, "distances_Å": {"Co–C": 1.779}, "bond_order": 0.66, "relaxed_force_constant_N_per_m": 249, "ligand's_intrinsic_charge_e": -0.13}], "angles_degrees": {"C–Co–C": [84, 96, 119, 180]}, "centre's_charge_e": {"intrinsic": 0.68, "Bader": 0.62}, "dipole_moment_D": 0.01, "highest_filled_level_eV": -7.48, "orbital_gap_eV": 6.54, "zero_point_energy_kJ_per_mol": 186.9, "entropy_at_298_K_J_per_mol_K": 431, "strongest_harmonic_infrared_bands_[cm⁻¹,km/mol]": [[593, 133], [604, 120], [2126, 2255], [2142, 572], [2202, 172]], "atoms_Å": "Co 0.000 0.000 0.000; C 0.727 -0.190 -1.905; H 1.725 0.241 -1.962; H 0.776 -1.242 -2.177; H 0.073 0.329 -2.602; C -1.426 -0.824 -0.673; O -2.304 -1.352 -1.163; C 1.425 -0.973 0.432; O 2.351 -1.597 0.641; C 0.212 1.740 -0.304; O 0.372 2.835 -0.559; C -0.632 0.166 1.649; O -1.035 0.272 2.703"}}, {"species": "CoMe(CO)3", "name": "tricarbonyl(methyl)cobalt", "formula": "C4H3CoO3", "spin": "singlet", "spins_tried": ["singlet", "triplet"], "electronic_energies_of_other_low_spins_over_this_one_kJ_per_mol": {"triplet": {"ωB97M-V": 2.2, "PBE0-D3(BJ)": 8.7, "r²SCAN-D4": 36.3, "ωB97M(2)": 161.7}}, "starts_relaxed": {"by the learned potential": 34, "by DFT, until clearly higher": 2}, "in_PBE0-D3(BJ)": {"bonds_to_the_centre": [{"ligand": "Me", "count": 1, "distances_Å": {"Co–C": 2.002}, "bond_order": 0.55, "relaxed_force_constant_N_per_m": 170, "ligand's_intrinsic_charge_e": -0.32}, {"ligand": "CO", "count": 1, "distances_Å": {"Co–C": 1.75}, "bond_order": 0.86, "relaxed_force_constant_N_per_m": 308, "ligand's_intrinsic_charge_e": -0.09}, {"ligand": "CO", "count": 2, "distances_Å": {"Co–C": 1.763}, "bond_order": 0.74, "relaxed_force_constant_N_per_m": 260, "ligand's_intrinsic_charge_e": -0.03}], "angles_degrees": {"C–Co–C": [84, 96, 166, 179]}, "centre's_charge_e": {"intrinsic": 0.47, "Bader": 0.61}, "dipole_moment_D": 0.25, "highest_filled_level_eV": -6.86, "orbital_gap_eV": 4.17, "zero_point_energy_kJ_per_mol": 161.0, "entropy_at_298_K_J_per_mol_K": 402, "strongest_harmonic_infrared_bands_[cm⁻¹,km/mol]": [[532, 60], [616, 83], [634, 112], [2123, 2506], [2203, 76]], "atoms_Å": "Co 0.000 0.000 0.000; C 0.932 -0.779 -1.591; H 0.534 -0.237 -2.455; H 2.016 -0.680 -1.600; H 0.693 -1.837 -1.719; C -0.819 0.703 1.377; O -1.346 1.153 2.280; C 1.615 0.557 0.435; O 2.672 0.880 0.691; C -1.407 -0.867 -0.641; O -2.275 -1.453 -1.073"}}, {"species": "CO", "name": "carbon monoxide", "formula": "CO", "smiles": "[C-]#[O+]", "spin": "singlet"}], "notes_on_the_results": {"doubts": ["In ωB97M-V the triplet of CoMe(CO)3 is only 2 kJ/mol higher, which is too little to be sure of its spin.", "CCSD(T) is unsure for CoMe(CO)4, whose T1 diagnostic is 0.047.", "CCSD(T) is unsure for CoMe(CO)3, whose T1 diagnostic is 0.049."]}, "run_times": ["search over shapes, conformers and spins, with the learned potential OrbMol-v2, 3 runs (2 to 13 atoms): 11 to 81 s each on 4 vCPUs (AMD EPYC, Intel Xeon).", "PBE0-D3(BJ) relaxations and vibrations, in the DFT code (13 atoms): 451 s on 8 vCPUs (AMD EPYC).", "single points in four functionals, with PBE0's charges and bond orders, in the DFT code (13 atoms): 143 s on 8 vCPUs (AMD EPYC).", "PBE0-D3(BJ) relaxations and vibrations, in the DFT code, 2 runs (2 to 11 atoms): 6 to 847 s each on 4 vCPUs (AMD EPYC).", "single points in four functionals, with PBE0's charges and bond orders, in the DFT code, 3 runs (2 to 11 atoms): 9 to 359 s each on 4 vCPUs (AMD EPYC).", "CCSD(T) in a triple-zeta basis, and MP2 in a quadruple-zeta one, in the DFT code, 2 runs (11 to 13 atoms): 230 to 491 s each on 16 vCPUs (AMD EPYC).", "CCSD(T) in a triple-zeta basis, and MP2 in a quadruple-zeta one, in the DFT code (2 atoms): 3 s on 4 vCPUs (AMD EPYC).", "PBE0-D3(BJ) single points of the two unrelaxed fragments, in the DFT code (11 atoms): 33 s on 4 vCPUs (AMD EPYC)."]}